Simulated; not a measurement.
{"formula": "MoCu5", "space_group": "P4/mmm", "property": "relaxed structure and formation energy", "method": {"name": "r²SCAN", "program": "dft", "known_error": "On alloys and other crystals with few anions or none in our tests, it missed measured formation enthalpies by 0.05 eV per atom and volumes by 1.5% on average. Its competing phases and elements may have used any of our builds. Put on one zero, their energies agreed within 0.13 meV per atom in nine of ten, but about one magnetic run in fifty ended in another state."}, "notes": ["A learned potential took the relaxation's first steps, and DFT finished it. No distortion of lower symmetry was looked for, except any that an order of spins or orbitals brings, so the crystal may be unstable against one.", "The hull is built from a list of measured and predicted phases of these elements, in the same method. Most of those were relaxed by a learned potential and then loosely by DFT, which in a few left the potential's cell as it was.", "In our tests the cohesive energies of 22 transition metals missed by 0.4 eV per atom on average, and a compound carries its elements' errors in proportion.", "The states at the Fermi level are averaged over about 0.1 eV.", "A label such as Cu1 counts that element's sites, in the structure's order.", "The formation energy is relative to bcc Mo and fcc Cu.", "Our list of phases has no other structure of this formula, so none was compared."], "values": {"formation_energy_eV_per_atom": 0.092, "energy_above_hull_meV_per_atom": 92, "cohesive_energy_eV_per_atom": 4.09, "band_gap_eV": 0.0, "states_at_fermi_level_per_eV_per_atom": 0.43, "unenhanced_sommerfeld_coefficient_mJ_per_K2_per_mol_of_atoms": 1.02, "density_g_per_cm3": 9.41, "volume_Å3_per_atom": 12.17, "magnetic_order": "none", "dimensions_of_bonding": 3, "is_polar": false, "nearest_neighbours_Å": {"Cu–Cu": 2.52, "Mo–Mo": 2.55}, "neighbours": {"Mo": "4 Mo at 2.55 Å and 8 Cu at 2.73 Å [cuboctahedron]", "Cu1": "12 Cu (8 at 2.52 and 4 at 2.55 Å) [cuboctahedron]", "Cu2": "12 Cu (4 at 2.52, 4 at 2.54 and 4 at 2.55 Å) [cuboctahedron]", "Cu3": "8 Cu (4 at 2.54 and 4 at 2.55 Å) and 4 Mo at 2.73 Å [cuboctahedron]"}, "lowest_mixture_of_other_formulas": [{"formula": "Cu", "share_of_atoms": 0.833}, {"formula": "Mo", "share_of_atoms": 0.167}], "energy_above_that_mixture_meV_per_atom": 92}, "structure": {"cell": {"a": 2.553, "c": 11.2}, "sites": [["Mo", "1a", 0, 0, 0], ["Cu", "1d", 0.5, 0.5, 0.5], ["Cu", "2g", 0, 0, 0.3425], ["Cu", "2h", 0.5, 0.5, 0.1832]], "relaxed_in": "r²SCAN", "before_relaxation": {"source": "a calculated one from the Alexandria database", "space_group": "P4/mmm", "cell": {"a": 2.582, "c": 11.378}, "sites": [["Mo", "1a", 0, 0, 0], ["Cu", "1d", 0.5, 0.5, 0.5], ["Cu", "2g", 0, 0, 0.3415], ["Cu", "2h", 0.5, 0.5, 0.1815]]}}, "notes_on_the_results": {"notes": ["No lower state came from starting with parallel or opposed spins."]}, "run_times": {"relaxation_and_ground_state": ["The learned potential PET-MAD, first guess at the structure, which DFT may not use (6 atoms): 14 s on 4 vCPUs (AMD EPYC).", "r²SCAN single point, 10 runs: from 8 s (6 atoms, 484 k-points, light settings) to 44 s (12 atoms, 256 k-points, spin-polarised, light settings) on 4 vCPUs (Intel Xeon), summing to 3.3 min.", "r²SCAN relaxation (6 atoms, 512 k-points, 5 steps): 14 s on 4 vCPUs (Intel Xeon).", "r²SCAN relaxation (6 atoms, 1,176 k-points, 6 steps): 5 s on 16 vCPUs (AMD EPYC).", "r²SCAN single point with band energies (6 atoms, 676 k-points, bands at 255 k-points): 27 s on 4 vCPUs (Intel Xeon).", "Together these used 18 vCPU-minutes."]}}